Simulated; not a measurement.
{"formula": "YSbO4", "space_group": "P2_1/c", "property": "spin–orbit splittings at the band edges", "method": {"name": "r²SCAN with spin–orbit coupling", "program": "dft", "known_error": "In our tests on 11 semiconductors with no atom heavier than tellurium, r²SCAN's split-off energies were typically 5% under the measured ones (in Carrier and Wei, arXiv:cond-mat/0403409), while its gaps are usually too narrow, and its spin splittings have had only one test against measurement (Sakano et al., arXiv:1205.3005)."}, "notes": ["The bands, and so the gap, were made self-consistent with spin–orbit coupling, with no atom moved.", "The crystal has an inversion, which with time reversal keeps every level twofold, so no band's spins are split.", "Coordinates of k are in the reciprocal axes of the conventional cell.", "The remaining notes are on the crystal's structure and ground state.", "The gap in r²SCAN is typically 20 to 30% too narrow, by our tests."], "values": {"r²SCAN_gap_without_the_coupling_eV": 3.33, "r²SCAN_gap_with_the_coupling_eV": 3.33, "valence_top_at": "near k = (0.29, 0, −0.54)", "conduction_bottom_at": "Γ", "valence_spin_splitting_meV": 0, "valence_spin_splitting_coefficient_α_eV_Å": 0, "conduction_spin_splitting_meV": 0, "conduction_spin_splitting_coefficient_α_eV_Å": 0}, "structure": {"cell": {"a": 7.585, "b": 5.345, "c": 7.482, "beta": 98.85}, "sites": [["Y", "4e", 0.1457, 0.2253, 0.3903], ["Sb", "4e", 0.3368, 0.7313, 0.1935], ["O", "4e", 0.1144, 0.5237, 0.1745], ["O", "4e", 0.1776, 0.0095, 0.1203], ["O", "4e", 0.3304, 0.6213, 0.9395], ["O", "4e", 0.4338, 0.0929, 0.8068]], "relaxed_in": "r²SCAN", "starting_structure": "a calculated one from the Alexandria database"}, "ground_state": {"method": "r²SCAN", "program": "dft", "energy_above_hull_meV_per_atom": 0, "magnetic_order": "none"}, "notes_on_the_results": {"notes": ["Without the coupling, neither edge is a threefold level that lies clear of the other bands, so no split-off energy is given."]}, "run_times": {"this_property": ["r²SCAN+SOC single point with band energies (24 atoms, 32 k-points, with a search for the band edges over many further k-points): 22 s on 16 vCPUs (AMD EPYC)."]}}